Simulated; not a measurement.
{"formula": "KH", "space_group": "Fm-3m", "property": "point defect", "of": {"defect": "Ca on K's site"}, "method": {"name": "HSE06 supercell at one k-point, with the atoms held where r²SCAN left them after a search in PBEsol, and corrected for its size", "program": "VASP 6.6.1, with our DFT code for the band gap and the permittivities, and pydefect 0.10.1 for the correction", "known_error": "Twenty donors' levels were 0.13 eV from measured ones on average, but the eight deeper than 0.1 eV were 0.3 off and the worst 1.2."}, "notes": ["Charges from +1 to −1 were calculated, in a supercell of 54 atoms whose images lie 12.0 Å apart. There, at one mean-value k-point, away from Γ, VASP relaxed ten defect structures with PBEsol, and then, with r²SCAN, the best at each charge that the defect held. A relaxation stops, often at its first step in the second functional, once it is predicted to gain under 4 meV more in the first or 8 meV in the second, and that gain is counted. One that runs out of steps may have up to 50 meV left. The size correction (after Kumagai and Oba) uses a static permittivity of 7.1.", "Only the nearest neighbours are listed, so longer bonds may be left out.", "The remaining notes are on the crystal's structure and ground state.", "The gap in r²SCAN is typically 20 to 30% too narrow, by our tests."], "caution": "Some of these results are doubtful; see the notes after them.", "structure": {"cell": {"a": 5.658}, "sites": [["K", "4a", 0, 0, 0], ["H", "4b", 0.5, 0.5, 0.5]], "relaxed_in": "r²SCAN", "starting_structure": "a measured one from the Crystallography Open Database"}, "values": {"host_band_gap_eV": 4.5, "stable_charges": [1, 0], "transition_levels": [{"charges": "+1/0", "above_valence_band_eV": 4.36, "below_conduction_band_eV": 0.14, "kind": "shallow donor"}]}, "ground_state": {"method": "r²SCAN", "program": "our DFT code", "energy_above_hull_meV_per_atom": 0, "magnetic_order": "none"}, "repeats": [{"of": "the study of a defect in HSE06", "report": ["Our DFT code repeated one HSE06 run for each charge that counts, on the structure that was picked from VASP's runs, with its own PAW files. Counting from the valence-band top, it has (+1/0) shallow, about 0.14 eV from the conduction-band bottom by a hydrogen-like model (shallow, about 0.14 eV from the conduction-band bottom by a hydrogen-like model). VASP's values are in brackets. Any hydrogen-like estimate comes from our DFT code's own mass. The gap, the step from the supercell's k-point to the true valence-band top and the permittivity weren't repeated. Our DFT code's orbitals weren't examined, so VASP's runs decide which states count. A shallow level is a hydrogen-like estimate, and the search for a deeper state wasn't repeated.", "VASP finds no acceptor level, and the states that our DFT code repeated give none.", "The repeat doesn't remove any doubt that the notes give."], "run_times": {"this_calculation": ["Our DFT code, HSE06 single point, 2 runs (54 atoms, 1 k-point): 28 s (charged cell) and 29 s on 16 vCPUs (AMD EPYC).", "pydefect, finite-size charge corrections: 2 s on 4 vCPUs (Intel Xeon).", "Our DFT code, r²SCAN single point with band energies (2 atoms, 7×7×7 k-mesh, bands at 26 k-points): 3 s on 4 vCPUs (Intel Xeon).", "Together these used 16 vCPU-minutes."]}}], "notes_on_the_results": {"notes": ["VASP then ran HSE06 on two of the defect's structures and on the perfect cell, with the atoms held. Those are the states that were stable in r²SCAN or might become so, and the hybrid hasn't tested any other charge. The valence-band top is the perfect cell's highest level, moved by r²SCAN's step from its k-point to the true top, and the gap of 4.5 eV is HSE06's by our DFT code.", "As the Fermi level rises through the gap, the defect's charge goes from +1 to 0. (+1/0) is shallow: no deeper state of its electron was found, and a hydrogen-like model with a calculated band mass of 0.52 free-electron masses binds it by roughly 0.14 eV. No negative state was found to be stable in the gap.", "Counting from the valence-band top, the study from r²SCAN's energies, in the same gap, has (+1/0) shallow, about 0.14 eV from the conduction-band bottom by a hydrogen-like model.", "At a charge of +1, it has 6 H at 2.38 Å, where K had 6 H at 2.83 Å.", "In HSE06 some of the charge is in a band at a charge of 0, so that state is left out.", "At a charge of −1 the extra electrons spread widely from each of the search's usual starting structures that settled in PBEsol, whose conduction band lies too low. So three distorted starting structures were relaxed again at a k-point where that band lies 0.73 eV higher. The lowest structure that kept those electrons localised was relaxed in r²SCAN at the usual k-point, but gave no such state there. A DX centre isn't ruled out.", "These further numbers aren't settled. A state at a charge of 0 isn't counted, since some of the charge is in a band. If it is counted, then by HSE06's own states, at +1 and 0, (+1/0) lies 0.28 eV below the conduction-band bottom. The energy of so spread an electron depends on the cell. At its one k-point, the perfect crystal's lowest empty level lies 0.22 eV above the conduction-band bottom, and the electron gains up to 0.11 eV by exchange with itself.", "A shallow level's depth isn't the hybrid's own, since the model takes its mass and permittivity from the study in r²SCAN. HSE06 often makes so wide a gap too narrow, by a few tenths of an eV or, in the widest, by over 2 eV, so levels may lie further from one edge or both than is given, and one just inside the true gap may be missed.", "The remaining notes are on the crystal's structure and ground state.", "Learned potentials relaxed some other structures of this formula and put them higher, and DFT didn't calculate them, so one may still be lower."]}, "run_times": {"this_property": ["Our DFT code, r²SCAN single point, 2 runs (2 atoms): 2 s (9×9×9 k-mesh) and 4 s (6×6×6 k-mesh) on 4 vCPUs.", "Our DFT code, HSE06 single point with band energies (2 atoms, 5×5×5 k-mesh, bands at 1 k-point): 2 s on 16 vCPUs (Intel Xeon).", "Our DFT code, r²SCAN single point with band energies (2 atoms, 7×7×7 k-mesh, bands at 4 k-points): 6 s on 4 vCPUs (Intel Xeon).", "Our DFT code, r²SCAN DFPT Γ-point phonons, permittivity and Born charges with their ground state (2 atoms, 6×6×6 k-mesh, further k-points of its own for the field's response): 10 s on 4 vCPUs (Intel Xeon).", "pydefect, finite-size charge corrections, 11 runs: 2 to 3 s each on 4 vCPUs, summing to 25 s.", "Its runs, timed or not, include those on the perfect crystal, and the semilocal search for the defect's structures."]}}